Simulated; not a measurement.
{"material": "TaNi₂ on InP(110)", "family": "metallic compounds on III–V and II–VI semiconductors", "design": {"semiconductor": "InP", "face": "(110)", "contact": "TaNi2"}, "name": "TaNi₂ on InP(110)", "semiconductor": "InP", "semiconductor_face": "(110)", "contact": "TaNi2", "contact_structure": "relaxed from COD 1522278", "contact_space_group": "I4/mmm", "spin": "none, so any magnetic order is left out", "terminating_element": null, "segregated_element": null, "method": "Periodic cells of alternating semiconductor and contact, each with two interfaces and its own orientation of the contact, which takes the strain. The learned potential PET-MAD chose each cell's endings and arrangement. Our DFT code then relaxed all but the semiconductor's middle in r²SCAN (PAW, 480 eV). A barrier joins r²SCAN's Fermi level to the bulk's HSE06 band edges through the electrostatic potential in that middle, with spin–orbit coupling in the valence edge. It and the interface energy are means of the cell's two interfaces. The interface energy is against the bulk semiconductor and the strained contact, whose strain energy is the learned potential's, at the chemical potentials given, which are in the middle of any range that is left free, and against the pure element for any added atoms. That with no reservoir has each cell at the potentials that favour it least, of those that the two crystals allow. A relaxation has settled once its forces are under 0.12 eV/Å and the next step promises under 0.03 eV, or once they are under 0.35 eV/Å and two steps have gained under 0.03 eV.", "check_against_measurements": {"summary": "This method failed its comparison with measurements on such contacts. Against 47 published barriers of cleanly laid contacts on III–V crystals, nearly all pure metals and two on an antimony-covered face, it was 0.30 eV off (root mean square), and 0.19 eV too low on average. The difference between two contacts on one crystal was 0.22 eV off, which is worse than the 0.17 eV of predicting none, though the difference between two semiconductors under one metal did beat that. These compounds, the ordered alloys and interface energies are unchecked. So these values are this method's, and aren't known to be a real contact's.", "properties": {}}, "notes": ["every interface is clean and at 0 K; the search lets the outer 3 to 4 Å of each crystal mix, which for a reactive metal can take up most or all of the contact, as that may be only 11 Å thick", "the search is short and can miss the lowest arrangement, and the barriers have no image lowering or band bending", "the k-mesh is shifted to leave out the zone's centre, so states at a band's very edge aren't sampled; a negative barrier means that the Fermi level lies in the band, and its size is rough", "VASP supplied the band edges' small steps from the k-mesh to the true extrema, and the spin–orbit shift"], "caution": "Some of these results are doubtful; see the notes after them.", "electron_barrier_eV": 0.3, "hole_barrier_eV": 1.03, "hse06_band_gap_eV": 1.34, "interface_energy_J_per_m2": 0.87, "interface_energy_with_no_reservoir_J_per_m2": 1.32, "values_are": "means over the cells", "cells_without_a_result": 0, "barrier_standard_error_eV": 0.09, "barrier_standard_error_is": "from these cells' scatter", "chemical_potentials_against_the_elements_eV": {"In": -0.38, "P": -0.38, "Ta": -0.48, "Ni": -0.24}, "cells": [{"contact_face": "(101)", "contact_strains_percent": [-1.0, -6.1], "area_angstrom2": 49.3, "formula": "In22Ni40P28Ta16", "electron_barrier_eV": 0.37, "hole_barrier_eV": 0.96, "interface_energy_J_per_m2": 0.6, "rough_electron_barriers_at_the_semiconductors_upper_and_lower_faces_from_the_field_in_its_middle_eV": [0.2, 0.54], "k_mesh": [4, 4, 1], "largest_force_eV_per_angstrom": 0.048, "relaxation_settled": true, "thickest_mixed_layer_angstrom": 0.0, "contact_atoms": 56, "contact_atoms_over_3.6_angstrom_from_the_semiconductors": 32, "structure_from_the_learned_potential": {"lattice_angstrom": [[0.0, 5.904, 0.0], [-8.349, 0.0, 0.0], [-3.344, 2.451, 38.964]], "species": ["Ni", "Ni", "Ni", "Ni", "Ta", "Ta", "Ta", "Ta", "Ni", "Ni", "Ni", "Ni", "Ni", "Ni", "Ni", "Ni", "P", "P", "P", "P", "P", "In", "In", "In", "In", "P", "P", "In", "In", "P", "P", "In", "In", "P", "P", "In", "In", "P", "P", "In", "In", "P", "P", "In", "In", "P", "P", "In", "In", "P", "P", "In", "In", "P", "P", "P", "In", "In", "P", "In", "P", "P", "In", "P", "P", "P", "Ni", "Ni", "Ni", "Ni", "Ni", "Ni", "Ni", "Ni", "Ta", "Ta", "Ta", "Ta", "Ni", "Ni", "Ni", "Ni", "Ni", "Ni", "Ni", "Ni", "Ta", "Ta", "Ta", "Ta", "Ni", "Ni", "Ni", "Ni", "Ni", "Ni", "Ni", "Ni", "Ta", "Ta", "Ta", "Ta", "Ni", "Ni", "Ni", "Ni"], "cartesian_positions_angstrom": [[-2.921, 5.864, -14.969], [-2.917, 2.93, -14.914], [-7.073, 4.396, -14.916], [-7.088, 1.451, -14.89], [-0.527, 5.852, -13.948], [-0.537, 2.951, -13.911], [-4.734, 4.401, -13.895], [-4.768, 1.431, -13.87], [-2.442, 1.358, -12.968], [-2.437, 4.484, -12.899], [-6.606, 3.056, -12.792], [-6.593, 5.705, -12.786], [-0.048, 1.39, -11.87], [-4.152, 2.922, -11.805], [-0.246, 4.504, -11.655], [-4.17, 5.828, -11.598], [-1.783, 2.859, -11.548], [-5.952, 1.414, -11.45], [-1.865, 0.05, -11.322], [-4.234, 4.562, -9.638], [-8.278, 4.429, -9.401], [-6.221, 2.982, -9.309], [-2.138, 3.185, -8.991], [-4.213, 5.84, -7.377], [-8.296, 5.916, -7.344], [-6.224, 1.472, -7.266], [-2.108, 1.391, -7.248], [-2.087, 2.952, -5.218], [-6.262, 2.952, -5.218], [-4.174, 4.428, -5.218], [0.0, 4.428, -5.218], [0.0, 0.0, -3.131], [-4.174, 0.0, -3.131], [-2.087, 1.476, -3.131], [-6.262, 1.476, -3.131], [-6.262, 2.952, -1.044], [-2.087, 2.952, -1.044], [0.0, 4.428, -1.044], [-4.174, 4.428, -1.044], [-4.174, 0.0, 1.044], [0.0, 0.0, 1.044], [-6.262, 1.476, 1.044], [-2.087, 1.476, 1.044], [-2.087, 2.952, 3.131], [-6.262, 2.952, 3.131], [-4.174, 4.428, 3.131], [0.0, 4.428, 3.131], [0.0, 0.0, 5.218], [-4.174, 0.0, 5.218], [-2.087, 1.476, 5.218], [-6.262, 1.476, 5.218], [-6.254, 3.004, 7.243], [-2.105, 2.929, 7.324], [-4.148, 4.441, 7.323], [-0.032, 4.432, 7.331], [-6.231, 1.326, 9.172], [-0.096, 0.111, 9.354], [-4.102, 5.83, 9.487], [-2.133, 1.585, 9.522], [-6.178, 2.924, 11.037], [-8.212, 4.482, 11.396], [-4.266, 4.422, 11.638], [-2.183, 2.965, 11.771], [-7.258, 5.413, 13.212], [-3.11, 0.947, 13.396], [-7.17, 2.344, 13.399], [-4.892, 5.449, 13.529], [-0.481, 3.845, 13.574], [-0.616, 0.964, 13.702], [-4.878, 2.394, 13.766], [-2.435, 5.237, 14.692], [-2.432, 2.585, 14.701], [-6.602, 3.982, 14.766], [-6.612, 0.856, 14.864], [-4.303, 3.924, 15.81], [-4.285, 0.948, 15.824], [-0.175, 5.352, 15.828], [-0.153, 2.448, 15.826], [-1.957, 0.961, 16.802], [-6.13, 2.456, 16.815], [-1.97, 3.904, 16.832], [-6.13, 5.352, 16.861], [-7.936, 0.957, 17.857], [-3.765, 2.419, 17.87], [-7.949, 3.892, 17.883], [-3.761, 5.392, 17.88], [-5.577, 0.952, 18.896], [-1.405, 2.419, 18.894], [-5.569, 3.895, 18.892], [-1.402, 5.383, 18.893], [-3.209, 0.954, 19.936], [-7.384, 2.417, 19.929], [-3.202, 3.898, 19.922], [-7.381, 5.383, 19.917], [-0.844, 0.944, 20.961], [-5.015, 2.424, 20.96], [-0.836, 3.902, 20.94], [-5.012, 5.374, 20.94], [-6.831, 0.941, 21.984], [-2.642, 2.428, 21.98], [-6.82, 3.901, 21.972], [-2.637, 5.369, 21.981], [-4.448, 0.931, 22.988], [-0.285, 2.443, 23.004], [-4.454, 3.92, 23.006], [-0.278, 5.353, 23.013]]}, "structure_relaxed_in_r2scan": {"lattice_angstrom": [[0.0, 5.904, 0.0], [-8.349, 0.0, 0.0], [-3.323, 2.447, 38.995]], "species": ["Ni", "Ni", "Ni", "Ni", "Ta", "Ta", "Ta", "Ta", "Ni", "Ni", "Ni", "Ni", "Ni", "Ni", "Ni", "Ni", "P", "P", "P", "P", "P", "In", "In", "In", "In", "P", "P", "In", "In", "P", "P", "In", "In", "P", "P", "In", "In", "P", "P", "In", "In", "P", "P", "In", "In", "P", "P", "In", "In", "P", "P", "In", "In", "P", "P", "P", "In", "In", "P", "In", "P", "P", "In", "P", "P", "P", "Ni", "Ni", "Ni", "Ni", "Ni", "Ni", "Ni", "Ni", "Ta", "Ta", "Ta", "Ta", "Ni", "Ni", "Ni", "Ni", "Ni", "Ni", "Ni", "Ni", "Ta", "Ta", "Ta", "Ta", "Ni", "Ni", "Ni", "Ni", "Ni", "Ni", "Ni", "Ni", "Ta", "Ta", "Ta", "Ta", "Ni", "Ni", "Ni", "Ni"], "cartesian_positions_angstrom": [[-2.941, 5.86, -14.996], [-2.942, 2.939, -14.939], [-7.095, 4.402, -14.92], [-7.105, 1.462, -14.907], [-0.547, 5.861, -13.97], [-0.552, 2.95, -13.932], [-4.762, 4.41, -13.882], [-4.775, 1.444, -13.889], [-2.452, 1.356, -13.002], [-2.437, 4.474, -12.949], [-6.621, 3.046, -12.841], [-6.62, 5.756, -12.841], [-0.052, 1.418, -11.916], [-4.165, 2.948, -11.833], [-0.274, 4.502, -11.667], [-4.195, 5.799, -11.623], [-1.809, 2.858, -11.556], [-5.987, 1.434, -11.449], [-1.89, 0.051, -11.335], [-4.22, 4.556, -9.621], [-8.237, 4.407, -9.39], [-6.192, 2.958, -9.268], [-2.101, 3.196, -8.998], [-4.2, 5.837, -7.37], [-8.293, 5.912, -7.354], [-6.213, 1.451, -7.244], [-2.102, 1.395, -7.253], [-2.087, 2.952, -5.218], [-6.262, 2.952, -5.218], [-4.174, 4.428, -5.218], [0.0, 4.428, -5.218], [0.0, 0.0, -3.131], [-4.174, 0.0, -3.131], [-2.087, 1.476, -3.131], [-6.262, 1.476, -3.131], [-6.262, 2.952, -1.044], [-2.087, 2.952, -1.044], [0.0, 4.428, -1.044], [-4.174, 4.428, -1.044], [-4.174, 0.0, 1.044], [0.0, 0.0, 1.044], [-6.262, 1.476, 1.044], [-2.087, 1.476, 1.044], [-2.087, 2.952, 3.131], [-6.262, 2.952, 3.131], [-4.174, 4.428, 3.131], [0.0, 4.428, 3.131], [0.0, 0.0, 5.218], [-4.174, 0.0, 5.218], [-2.087, 1.476, 5.218], [-6.262, 1.476, 5.218], [-6.246, 3.013, 7.245], [-2.103, 2.938, 7.316], [-4.144, 4.455, 7.32], [-0.03, 4.438, 7.33], [-6.224, 1.339, 9.172], [-0.101, 0.137, 9.335], [-4.087, 5.852, 9.476], [-2.128, 1.623, 9.526], [-6.209, 2.954, 11.021], [-8.198, 4.55, 11.408], [-4.272, 4.438, 11.603], [-2.202, 2.972, 11.812], [-7.251, 5.382, 13.253], [-3.127, 0.932, 13.372], [-7.159, 2.32, 13.391], [-4.894, 5.399, 13.536], [-0.482, 3.812, 13.566], [-0.623, 0.964, 13.72], [-4.894, 2.383, 13.797], [-2.427, 5.268, 14.729], [-2.431, 2.566, 14.708], [-6.609, 3.941, 14.804], [-6.629, 0.839, 14.875], [-4.288, 3.92, 15.806], [-4.288, 0.948, 15.814], [-0.178, 5.351, 15.841], [-0.15, 2.436, 15.832], [-1.954, 0.97, 16.788], [-6.121, 2.428, 16.816], [-1.962, 3.894, 16.814], [-6.128, 5.351, 16.876], [-7.918, 0.951, 17.865], [-3.74, 2.42, 17.857], [-7.923, 3.885, 17.88], [-3.735, 5.38, 17.874], [-5.555, 0.945, 18.909], [-1.393, 2.419, 18.901], [-5.553, 3.888, 18.908], [-1.391, 5.378, 18.894], [-3.205, 0.945, 19.926], [-7.376, 2.419, 19.914], [-3.206, 3.898, 19.926], [-7.376, 5.37, 19.899], [-0.83, 0.945, 20.964], [-5.011, 2.421, 20.992], [-0.83, 3.898, 20.956], [-5.012, 5.371, 20.972], [-6.838, 0.938, 21.981], [-2.643, 2.425, 21.99], [-6.832, 3.899, 21.987], [-2.642, 5.372, 21.986], [-4.461, 0.929, 23.005], [-0.298, 2.43, 23.02], [-4.465, 3.915, 23.024], [-0.292, 5.363, 23.033]]}}, {"contact_face": "(001)", "contact_strains_percent": [-0.4, -6.1], "area_angstrom2": 73.9, "formula": "In37Ni64P39Ta24", "electron_barrier_eV": 0.13, "hole_barrier_eV": 1.2, "interface_energy_J_per_m2": 1.02, "rough_electron_barriers_at_the_semiconductors_upper_and_lower_faces_from_the_field_in_its_middle_eV": [0.04, 0.23], "k_mesh": [4, 2, 1], "largest_force_eV_per_angstrom": 0.111, "relaxation_settled": true, "thickest_mixed_layer_angstrom": 0.0, "contact_atoms": 88, "contact_atoms_over_3.6_angstrom_from_the_semiconductors": 56, "structure_from_the_learned_potential": {"lattice_angstrom": [[0.0, 5.904, 0.0], [-12.523, 0.0, 0.0], [-4.472, 0.052, 39.656]], "species": ["Ta", "Ta", "Ta", "Ta", "Ta", "Ta", "Ta", "Ta", "Ni", "Ni", "Ni", "Ni", "Ni", "Ni", "Ni", "Ni", "Ni", "Ni", "Ni", "Ni", "Ni", "Ni", "Ni", "Ni", "P", "P", "P", "P", "In", "In", "In", "In", "In", "In", "P", "P", "In", "P", "P", "In", "In", "P", "P", "In", "In", "In", "In", "P", "P", "P", "In", "In", "In", "P", "P", "P", "In", "In", "In", "P", "P", "P", "In", "In", "In", "P", "P", "P", "In", "In", "In", "P", "P", "P", "In", "In", "In", "P", "P", "P", "In", "In", "P", "P", "In", "P", "P", "P", "P", "In", "In", "In", "In", "In", "In", "P", "P", "P", "P", "P", "Ni", "Ni", "Ni", "Ni", "Ni", "Ni", "Ni", "Ni", "Ni", "Ni", "Ni", "Ni", "Ni", "Ni", "Ni", "Ni", "Ta", "Ta", "Ta", "Ta", "Ta", "Ta", "Ta", "Ta", "Ni", "Ni", "Ni", "Ni", "Ni", "Ni", "Ni", "Ni", "Ni", "Ni", "Ni", "Ni", "Ni", "Ni", "Ni", "Ni", "Ta", "Ta", "Ta", "Ta", "Ta", "Ta", "Ta", "Ta", "Ni", "Ni", "Ni", "Ni", "Ni", "Ni", "Ni", "Ni", "Ni", "Ni", "Ni", "Ni", "Ni", "Ni", "Ni", "Ni"], "cartesian_positions_angstrom": [[-3.376, 3.714, -15.951], [-3.332, 0.772, -15.958], [-0.246, 0.763, -15.922], [-0.205, 3.722, -15.92], [-6.519, 0.741, -15.859], [-9.614, 0.757, -15.811], [-6.482, 3.728, -15.834], [-9.649, 3.708, -15.796], [-1.792, 2.304, -14.652], [-4.914, 2.167, -14.604], [-11.251, 2.169, -14.54], [-1.796, 5.152, -14.57], [-4.753, 5.251, -14.567], [-11.311, 5.254, -14.485], [-8.111, 5.148, -14.461], [-8.026, 2.261, -14.468], [-6.281, 3.779, -13.221], [-6.365, 0.651, -13.228], [-9.812, 3.662, -13.144], [-9.728, 0.816, -13.113], [-3.375, 3.604, -13.201], [-0.258, 3.594, -13.135], [-3.203, 0.902, -13.14], [-0.43, 0.919, -13.086], [-1.839, 5.14, -12.39], [-4.964, 2.187, -12.381], [-11.2, 2.215, -12.192], [-1.838, 2.367, -12.138], [-8.094, 5.184, -11.728], [-7.92, 2.196, -11.749], [-11.364, 5.291, -11.639], [-4.791, 5.269, -11.613], [-2.029, 3.047, -9.578], [-10.5, 2.882, -9.402], [-12.432, 4.53, -9.394], [-4.258, 4.338, -9.323], [-6.363, 2.84, -9.308], [-8.397, 4.413, -9.277], [-2.064, 1.541, -7.419], [-4.119, 5.903, -7.311], [-0.007, 5.929, -7.28], [-10.44, 1.463, -7.296], [-6.243, 1.4, -7.246], [-8.365, 0.014, -7.26], [-10.436, 2.952, -5.218], [-6.262, 2.952, -5.218], [-2.087, 2.952, -5.218], [0.0, 4.428, -5.218], [-8.349, 4.428, -5.218], [-4.174, 4.428, -5.218], [-8.349, 0.0, -3.131], [-4.174, 0.0, -3.131], [0.0, 0.0, -3.131], [-10.436, 1.476, -3.131], [-6.262, 1.476, -3.131], [-2.087, 1.476, -3.131], [-6.262, 2.952, -1.044], [-2.087, 2.952, -1.044], [-10.436, 2.952, -1.044], [-8.349, 4.428, -1.044], [-4.174, 4.428, -1.044], [0.0, 4.428, -1.044], [-4.174, 0.0, 1.044], [0.0, 0.0, 1.044], [-8.349, 0.0, 1.044], [-6.262, 1.476, 1.044], [-2.087, 1.476, 1.044], [-10.436, 1.476, 1.044], [-2.087, 2.952, 3.131], [-10.436, 2.952, 3.131], [-6.262, 2.952, 3.131], [-4.174, 4.428, 3.131], [0.0, 4.428, 3.131], [-8.349, 4.428, 3.131], [0.0, 0.0, 5.218], [-8.349, 0.0, 5.218], [-4.174, 0.0, 5.218], [-2.087, 1.476, 5.218], [-10.436, 1.476, 5.218], [-6.262, 1.476, 5.218], [-10.475, 3.016, 7.241], [-2.064, 3.017, 7.242], [-4.199, 4.366, 7.294], [-8.339, 4.366, 7.296], [-6.27, 2.874, 7.328], [-0.006, 4.532, 7.407], [-6.268, 1.225, 9.272], [-10.37, 1.587, 9.318], [-2.166, 1.591, 9.319], [-4.047, 5.785, 9.395], [-8.492, 5.781, 9.401], [-0.008, 0.202, 9.516], [-3.093, 2.414, 11.57], [-9.456, 2.411, 11.573], [-6.273, 2.268, 11.575], [-0.01, 5.436, 12.066], [-3.115, 5.138, 12.08], [-9.425, 5.136, 12.082], [-0.008, 2.196, 12.248], [-6.276, 5.424, 12.249], [-11.179, 3.898, 12.975], [-1.366, 3.892, 12.974], [-4.813, 3.892, 12.99], [-7.733, 3.887, 12.992], [-1.658, 0.721, 13.034], [-10.884, 0.717, 13.038], [-4.529, 0.708, 13.043], [-8.017, 0.713, 13.045], [-3.102, 2.41, 14.351], [-6.272, 2.201, 14.341], [-9.447, 2.41, 14.353], [-9.43, 5.103, 14.411], [-3.111, 5.103, 14.408], [-0.009, 2.209, 14.416], [-6.275, 5.353, 14.446], [-0.013, 5.37, 14.473], [-7.89, 0.828, 15.72], [-4.65, 0.826, 15.715], [-7.795, 3.758, 15.721], [-4.745, 3.761, 15.718], [-1.631, 0.823, 15.759], [-10.911, 0.821, 15.761], [-1.529, 3.766, 15.759], [-11.012, 3.769, 15.762], [-6.264, 2.204, 17.068], [-3.155, 2.382, 17.086], [-0.006, 2.205, 17.086], [-9.395, 2.383, 17.088], [-6.272, 5.334, 17.066], [-3.136, 5.156, 17.083], [-0.014, 5.337, 17.111], [-9.398, 5.156, 17.085], [-7.908, 0.822, 18.389], [-4.629, 0.812, 18.388], [-1.647, 0.83, 18.403], [-10.9, 0.82, 18.406], [-7.764, 3.767, 18.388], [-4.773, 3.776, 18.389], [-1.506, 3.758, 18.402], [-11.04, 3.768, 18.405], [-9.41, 5.232, 19.751], [-6.267, 5.257, 19.737], [-3.124, 5.233, 19.752], [-0.016, 5.253, 19.765], [-9.409, 2.305, 19.757], [-6.262, 2.28, 19.737], [-3.136, 2.303, 19.757], [-0.01, 2.28, 19.768], [-7.832, 0.819, 21.086], [-4.689, 0.801, 21.096], [-1.545, 0.826, 21.129], [-11.012, 0.808, 21.124], [-7.85, 3.767, 21.083], [-4.666, 3.783, 21.095], [-1.582, 3.755, 21.125], [-10.981, 3.775, 21.122], [-9.422, 5.267, 22.408], [-6.262, 5.218, 22.403], [-3.093, 5.269, 22.439], [-0.041, 5.203, 22.472], [-9.434, 2.27, 22.419], [-6.246, 2.324, 22.369], [-3.12, 2.265, 22.441], [-0.018, 2.327, 22.477]]}, "structure_relaxed_in_r2scan": {"lattice_angstrom": [[0.0, 5.904, 0.0], [-12.523, 0.0, 0.0], [-4.55, 0.124, 39.699]], "species": ["Ta", "Ta", "Ta", "Ta", "Ta", "Ta", "Ta", "Ta", "Ni", "Ni", "Ni", "Ni", "Ni", "Ni", "Ni", "Ni", "Ni", "Ni", "Ni", "Ni", "Ni", "Ni", "Ni", "Ni", "P", "P", "P", "P", "In", "In", "In", "In", "In", "In", "P", "P", "In", "P", "P", "In", "In", "P", "P", "In", "In", "In", "In", "P", "P", "P", "In", "In", "In", "P", "P", "P", "In", "In", "In", "P", "P", "P", "In", "In", "In", "P", "P", "P", "In", "In", "In", "P", "P", "P", "In", "In", "In", "P", "P", "P", "In", "In", "P", "P", "In", "P", "P", "P", "P", "In", "In", "In", "In", "In", "In", "P", "P", "P", "P", "P", "Ni", "Ni", "Ni", "Ni", "Ni", "Ni", "Ni", "Ni", "Ni", "Ni", "Ni", "Ni", "Ni", "Ni", "Ni", "Ni", "Ta", "Ta", "Ta", "Ta", "Ta", "Ta", "Ta", "Ta", "Ni", "Ni", "Ni", "Ni", "Ni", "Ni", "Ni", "Ni", "Ni", "Ni", "Ni", "Ni", "Ni", "Ni", "Ni", "Ni", "Ta", "Ta", "Ta", "Ta", "Ta", "Ta", "Ta", "Ta", "Ni", "Ni", "Ni", "Ni", "Ni", "Ni", "Ni", "Ni", "Ni", "Ni", "Ni", "Ni", "Ni", "Ni", "Ni", "Ni"], "cartesian_positions_angstrom": [[-3.308, 3.72, -15.966], [-3.244, 0.776, -15.97], [-0.165, 0.769, -15.931], [-0.109, 3.722, -15.93], [-6.449, 0.738, -15.88], [-9.524, 0.751, -15.833], [-6.398, 3.722, -15.854], [-9.572, 3.702, -15.818], [-1.721, 2.329, -14.628], [-4.841, 2.15, -14.604], [-11.156, 2.154, -14.52], [-1.709, 5.141, -14.579], [-4.667, 5.265, -14.58], [-11.233, 5.27, -14.49], [-8.038, 5.125, -14.471], [-7.94, 2.259, -14.465], [-6.175, 3.792, -13.233], [-6.318, 0.602, -13.259], [-9.754, 3.685, -13.144], [-9.613, 0.796, -13.128], [-3.332, 3.632, -13.192], [-0.139, 3.598, -13.122], [-3.102, 0.885, -13.13], [-0.359, 0.932, -13.07], [-1.735, 5.122, -12.409], [-4.901, 2.14, -12.415], [-11.067, 2.192, -12.133], [-1.765, 2.411, -12.175], [-8.025, 5.168, -11.728], [-7.818, 2.184, -11.787], [-11.255, 5.31, -11.651], [-4.761, 5.288, -11.617], [-2.011, 3.051, -9.567], [-10.518, 2.89, -9.386], [-12.432, 4.561, -9.421], [-4.269, 4.304, -9.338], [-6.423, 2.826, -9.317], [-8.423, 4.423, -9.265], [-2.072, 1.528, -7.415], [-4.138, 5.892, -7.331], [-0.008, 5.927, -7.286], [-10.455, 1.473, -7.282], [-6.256, 1.402, -7.241], [-8.385, 0.023, -7.259], [-10.436, 2.952, -5.218], [-6.262, 2.952, -5.218], [-2.087, 2.952, -5.218], [0.0, 4.428, -5.218], [-8.349, 4.428, -5.218], [-4.174, 4.428, -5.218], [-8.349, 0.0, -3.131], [-4.174, 0.0, -3.131], [0.0, 0.0, -3.131], [-10.436, 1.476, -3.131], [-6.262, 1.476, -3.131], [-2.087, 1.476, -3.131], [-6.262, 2.952, -1.044], [-2.087, 2.952, -1.044], [-10.436, 2.952, -1.044], [-8.349, 4.428, -1.044], [-4.174, 4.428, -1.044], [0.0, 4.428, -1.044], [-4.174, 0.0, 1.044], [0.0, 0.0, 1.044], [-8.349, 0.0, 1.044], [-6.262, 1.476, 1.044], [-2.087, 1.476, 1.044], [-10.436, 1.476, 1.044], [-2.087, 2.952, 3.131], [-10.436, 2.952, 3.131], [-6.262, 2.952, 3.131], [-4.174, 4.428, 3.131], [0.0, 4.428, 3.131], [-8.349, 4.428, 3.131], [0.0, 0.0, 5.218], [-8.349, 0.0, 5.218], [-4.174, 0.0, 5.218], [-2.087, 1.476, 5.218], [-10.436, 1.476, 5.218], [-6.262, 1.476, 5.218], [-10.466, 3.025, 7.242], [-2.058, 3.028, 7.241], [-4.193, 4.378, 7.301], [-8.336, 4.38, 7.301], [-6.265, 2.876, 7.331], [0.002, 4.548, 7.411], [-6.264, 1.233, 9.281], [-10.362, 1.624, 9.33], [-2.165, 1.626, 9.329], [-4.035, 5.816, 9.393], [-8.493, 5.816, 9.394], [-0.002, 0.234, 9.511], [-3.105, 2.498, 11.577], [-9.426, 2.498, 11.577], [-6.265, 2.325, 11.575], [-0.003, 5.539, 12.089], [-3.136, 5.182, 12.067], [-9.393, 5.182, 12.067], [-0.003, 2.238, 12.259], [-6.266, 5.533, 12.281], [-11.184, 3.954, 12.946], [-1.345, 3.954, 12.946], [-4.829, 3.95, 12.993], [-7.702, 3.948, 12.994], [-1.656, 0.803, 13.026], [-10.873, 0.802, 13.026], [-4.506, 0.812, 13.042], [-8.024, 0.813, 13.042], [-3.09, 2.466, 14.357], [-6.266, 2.273, 14.339], [-9.44, 2.466, 14.358], [-9.421, 5.193, 14.393], [-3.11, 5.193, 14.392], [-0.004, 2.305, 14.424], [-6.266, 5.418, 14.451], [-0.004, 5.421, 14.461], [-7.867, 0.902, 15.741], [-4.662, 0.902, 15.739], [-7.806, 3.831, 15.731], [-4.723, 3.831, 15.73], [-1.607, 0.896, 15.774], [-10.922, 0.896, 15.775], [-1.549, 3.844, 15.775], [-10.981, 3.845, 15.776], [-6.263, 2.335, 17.093], [-3.139, 2.391, 17.115], [-0.005, 2.34, 17.11], [-9.39, 2.391, 17.116], [-6.263, 5.343, 17.088], [-3.138, 5.29, 17.106], [-0.003, 5.347, 17.124], [-9.392, 5.29, 17.106], [-7.837, 0.888, 18.4], [-4.689, 0.888, 18.4], [-1.578, 0.889, 18.411], [-10.955, 0.888, 18.411], [-7.817, 3.84, 18.396], [-4.708, 3.84, 18.397], [-1.562, 3.842, 18.409], [-10.973, 3.842, 18.409], [-9.401, 5.322, 19.769], [-6.26, 5.311, 19.762], [-3.128, 5.322, 19.776], [-0.008, 5.308, 19.787], [-9.403, 2.36, 19.777], [-6.26, 2.37, 19.76], [-3.128, 2.358, 19.779], [-0.006, 2.368, 19.784], [-7.802, 0.891, 21.127], [-4.714, 0.884, 21.138], [-1.522, 0.89, 21.16], [-11.019, 0.881, 21.151], [-7.867, 3.84, 21.124], [-4.647, 3.844, 21.135], [-1.597, 3.832, 21.158], [-10.949, 3.844, 21.153], [-9.411, 5.354, 22.425], [-6.253, 5.276, 22.423], [-3.101, 5.354, 22.454], [-0.029, 5.255, 22.485], [-9.424, 2.326, 22.44], [-6.248, 2.417, 22.399], [-3.117, 2.32, 22.459], [-0.011, 2.409, 22.486]]}}, {"contact_face": "(103)", "contact_strains_percent": [2.2, -6.1], "area_angstrom2": 73.9, "formula": "In36Ni55P38Ta26", "electron_barrier_eV": 0.41, "hole_barrier_eV": 0.93, "interface_energy_J_per_m2": 1.0, "k_mesh": [4, 2, 1], "largest_force_eV_per_angstrom": 0.108, "relaxation_settled": true, "thickest_mixed_layer_angstrom": 2.0, "contact_atoms": 81, "contact_atoms_over_3.6_angstrom_from_the_semiconductors": 44, "structure_from_the_learned_potential": {"lattice_angstrom": [[0.0, 5.904, 0.0], [-12.523, 0.0, 0.0], [1.444, -1.781, 39.004]], "species": ["Ni", "Ta", "Ni", "Ni", "Ta", "Ni", "Ta", "Ni", "Ni", "Ta", "Ni", "Ni", "Ni", "Ta", "P", "Ta", "Ni", "Ni", "Ta", "Ni", "Ni", "Ni", "In", "In", "P", "P", "P", "In", "P", "P", "In", "In", "P", "In", "In", "In", "P", "P", "P", "In", "In", "In", "In", "P", "P", "P", "In", "In", "In", "P", "P", "P", "In", "In", "In", "P", "P", "P", "In", "In", "In", "P", "P", "P", "In", "In", "In", "P", "P", "P", "In", "In", "In", "P", "P", "P", "In", "In", "P", "P", "P", "In", "P", "P", "In", "In", "In", "P", "Ni", "In", "In", "P", "P", "P", "P", "Ni", "In", "Ni", "Ta", "Ni", "Ta", "Ni", "Ni", "Ta", "Ni", "Ni", "Ni", "Ni", "Ni", "Ni", "Ni", "Ta", "Ta", "Ni", "Ni", "Ni", "Ta", "Ni", "Ta", "Ni", "Ni", "Ni", "Ni", "Ta", "Ta", "Ta", "Ta", "Ni", "Ni", "Ni", "Ni", "Ni", "Ni", "Ni", "Ni", "Ta", "Ta", "Ta", "Ta", "Ni", "Ni", "Ni", "Ni", "Ni", "Ni", "Ni", "Ni", "Ta", "Ta", "Ta", "Ta", "Ni", "Ni", "Ni", "Ni"], "cartesian_positions_angstrom": [[-5.871, 4.773, -15.366], [-10.126, 4.753, -15.409], [-1.784, 4.779, -15.319], [-5.867, 1.755, -15.247], [-10.176, 1.804, -15.256], [-7.976, 3.196, -15.28], [-3.799, 3.268, -15.244], [-1.69, 1.789, -15.223], [-12.253, 3.375, -15.136], [-3.806, 0.308, -15.206], [-12.23, 0.228, -15.087], [-8.079, 0.384, -15.169], [-2.096, 3.468, -13.311], [-6.305, 3.284, -13.313], [-8.52, 4.485, -13.393], [-6.435, 0.267, -13.287], [-2.07, 0.198, -13.25], [-10.547, 3.504, -13.206], [0.001, 1.814, -13.161], [-10.355, 0.134, -13.181], [-8.604, 1.998, -13.129], [-4.137, 1.798, -13.034], [-0.059, 4.812, -12.273], [-4.06, 4.83, -12.143], [-2.186, 1.869, -11.83], [-10.475, 1.869, -11.685], [-6.013, 1.73, -11.396], [-8.463, 0.144, -11.129], [-0.04, 4.458, -9.54], [-4.088, 4.502, -9.483], [-2.086, 2.912, -9.407], [-10.534, 2.981, -9.326], [-8.385, 4.412, -9.232], [-6.168, 3.098, -9.229], [-0.019, 5.839, -7.367], [-4.13, 5.901, -7.328], [-2.059, 1.465, -7.315], [-10.468, 1.455, -7.297], [-6.238, 1.47, -7.286], [-8.356, 0.061, -7.223], [-10.436, 2.952, -5.218], [-6.262, 2.952, -5.218], [-2.087, 2.952, -5.218], [0.0, 4.428, -5.218], [-8.349, 4.428, -5.218], [-4.174, 4.428, -5.218], [-8.349, 0.0, -3.131], [-4.174, 0.0, -3.131], [0.0, 0.0, -3.131], [-10.436, 1.476, -3.131], [-6.262, 1.476, -3.131], [-2.087, 1.476, -3.131], [-6.262, 2.952, -1.044], [-2.087, 2.952, -1.044], [-10.436, 2.952, -1.044], [-8.349, 4.428, -1.044], [-4.174, 4.428, -1.044], [0.0, 4.428, -1.044], [-4.174, 0.0, 1.044], [0.0, 0.0, 1.044], [-8.349, 0.0, 1.044], [-6.262, 1.476, 1.044], [-2.087, 1.476, 1.044], [-10.436, 1.476, 1.044], [-2.087, 2.952, 3.131], [-10.436, 2.952, 3.131], [-6.262, 2.952, 3.131], [-4.174, 4.428, 3.131], [0.0, 4.428, 3.131], [-8.349, 4.428, 3.131], [0.0, 0.0, 5.218], [-8.349, 0.0, 5.218], [-4.174, 0.0, 5.218], [-2.087, 1.476, 5.218], [-10.436, 1.476, 5.218], [-6.262, 1.476, 5.218], [-10.475, 2.996, 7.256], [-6.243, 2.995, 7.266], [-4.131, 4.402, 7.293], [-8.363, 4.425, 7.317], [-0.048, 4.443, 7.336], [-2.088, 2.874, 7.363], [-6.17, 1.367, 9.216], [-10.482, 1.427, 9.264], [-4.046, 5.819, 9.408], [-8.322, 5.908, 9.403], [-0.163, 0.04, 9.436], [-2.161, 1.65, 9.613], [-2.459, 3.179, 11.241], [-10.794, 2.863, 11.307], [-5.921, 2.398, 11.45], [-7.739, 4.417, 11.465], [-0.579, 4.326, 11.519], [-4.156, 4.57, 11.748], [-10.624, 0.046, 12.249], [-6.116, 4.62, 13.188], [-2.036, 1.48, 13.194], [-12.531, 5.783, 13.291], [-8.322, 2.963, 13.396], [-0.073, 3.085, 13.396], [-8.396, 5.867, 13.426], [-4.218, 0.184, 13.42], [-4.267, 2.867, 13.435], [-2.227, 4.485, 13.478], [-10.499, 4.203, 13.549], [-10.477, 1.717, 13.57], [-6.401, 1.365, 13.672], [-0.439, 1.451, 15.407], [-6.718, 3.127, 15.4], [-6.805, 5.767, 15.494], [-0.529, 4.499, 15.486], [-10.911, 0.01, 15.466], [-4.656, 4.481, 15.472], [-8.88, 4.354, 15.508], [-2.583, 2.956, 15.475], [-8.789, 1.566, 15.494], [-4.708, 1.516, 15.561], [-2.616, 0.083, 15.526], [-10.998, 2.965, 15.656], [-9.379, 2.93, 17.616], [-3.058, 4.425, 17.521], [-9.31, 0.05, 17.523], [-3.098, 1.531, 17.579], [-0.985, 2.963, 17.531], [-7.284, 4.425, 17.576], [-1.017, 0.026, 17.554], [-7.227, 1.504, 17.509], [-5.173, 3.045, 17.555], [-11.428, 4.536, 17.584], [-5.17, -0.044, 17.569], [-11.448, 1.395, 17.589], [-11.87, 2.975, 19.589], [-5.649, 4.432, 19.637], [-11.919, 0.01, 19.672], [-5.601, 1.509, 19.584], [-3.542, 2.977, 19.62], [-9.793, 4.46, 19.634], [-3.529, 0.011, 19.604], [-9.815, 1.467, 19.651], [-7.729, 2.922, 19.647], [-1.452, 4.422, 19.616], [-7.685, 0.06, 19.579], [-1.454, 1.514, 19.632], [-1.951, 2.976, 21.687], [-8.167, 4.52, 21.651], [-1.908, 0.007, 21.717], [-8.184, 1.41, 21.679], [-6.091, 2.96, 21.659], [-12.365, 4.438, 21.69], [-6.067, 0.005, 21.674], [-12.366, 1.501, 21.694], [-10.29, 2.979, 21.69], [-3.984, 4.473, 21.659], [-10.32, 0.0, 21.789], [-3.988, 1.455, 21.671]]}, "structure_relaxed_in_r2scan": {"lattice_angstrom": [[0.0, 5.904, 0.0], [-12.523, 0.0, 0.0], [1.496, -1.802, 39.021]], "species": ["Ni", "Ta", "Ni", "Ni", "Ta", "Ni", "Ta", "Ni", "Ni", "Ta", "Ni", "Ni", "Ni", "Ta", "P", "Ta", "Ni", "Ni", "Ta", "Ni", "Ni", "Ni", "In", "In", "P", "P", "P", "In", "P", "P", "In", "In", "P", "In", "In", "In", "P", "P", "P", "In", "In", "In", "In", "P", "P", "P", "In", "In", "In", "P", "P", "P", "In", "In", "In", "P", "P", "P", "In", "In", "In", "P", "P", "P", "In", "In", "In", "P", "P", "P", "In", "In", "In", "P", "P", "P", "In", "In", "P", "P", "P", "In", "P", "P", "In", "In", "In", "P", "Ni", "In", "In", "P", "P", "P", "P", "Ni", "In", "Ni", "Ta", "Ni", "Ta", "Ni", "Ni", "Ta", "Ni", "Ni", "Ni", "Ni", "Ni", "Ni", "Ni", "Ta", "Ta", "Ni", "Ni", "Ni", "Ta", "Ni", "Ta", "Ni", "Ni", "Ni", "Ni", "Ta", "Ta", "Ta", "Ta", "Ni", "Ni", "Ni", "Ni", "Ni", "Ni", "Ni", "Ni", "Ta", "Ta", "Ta", "Ta", "Ni", "Ni", "Ni", "Ni", "Ni", "Ni", "Ni", "Ni", "Ta", "Ta", "Ta", "Ta", "Ni", "Ni", "Ni", "Ni"], "cartesian_positions_angstrom": [[-5.899, 4.746, -15.377], [-10.179, 4.779, -15.382], [-1.84, 4.81, -15.278], [-5.945, 1.809, -15.271], [-10.186, 1.82, -15.26], [-8.014, 3.28, -15.288], [-3.846, 3.294, -15.175], [-1.76, 1.782, -15.193], [-12.275, 3.342, -15.164], [-3.879, 0.324, -15.142], [-12.23, 0.309, -15.147], [-8.093, 0.347, -15.206], [-2.121, 3.459, -13.287], [-6.351, 3.311, -13.281], [-8.591, 4.422, -13.326], [-6.458, 0.269, -13.272], [-2.143, 0.2, -13.209], [-10.598, 3.465, -13.232], [-0.029, 1.815, -13.156], [-10.376, 0.14, -13.19], [-8.662, 2.014, -13.171], [-4.067, 1.829, -13.009], [-0.075, 4.814, -12.308], [-4.122, 4.822, -12.077], [-2.139, 1.866, -11.763], [-10.492, 1.836, -11.684], [-5.792, 1.742, -11.437], [-8.386, 0.198, -11.144], [-0.025, 4.469, -9.566], [-4.044, 4.53, -9.454], [-2.067, 2.928, -9.352], [-10.517, 2.986, -9.33], [-8.357, 4.416, -9.286], [-6.115, 3.109, -9.274], [-0.003, 5.828, -7.385], [-4.139, 5.927, -7.316], [-2.05, 1.456, -7.291], [-10.464, 1.456, -7.3], [-6.247, 1.487, -7.302], [-8.349, 0.044, -7.248], [-10.436, 2.952, -5.218], [-6.262, 2.952, -5.218], [-2.087, 2.952, -5.218], [0.0, 4.428, -5.218], [-8.349, 4.428, -5.218], [-4.174, 4.428, -5.218], [-8.349, 0.0, -3.131], [-4.174, 0.0, -3.131], [0.0, 0.0, -3.131], [-10.436, 1.476, -3.131], [-6.262, 1.476, -3.131], [-2.087, 1.476, -3.131], [-6.262, 2.952, -1.044], [-2.087, 2.952, -1.044], [-10.436, 2.952, -1.044], [-8.349, 4.428, -1.044], [-4.174, 4.428, -1.044], [0.0, 4.428, -1.044], [-4.174, 0.0, 1.044], [0.0, 0.0, 1.044], [-8.349, 0.0, 1.044], [-6.262, 1.476, 1.044], [-2.087, 1.476, 1.044], [-10.436, 1.476, 1.044], [-2.087, 2.952, 3.131], [-10.436, 2.952, 3.131], [-6.262, 2.952, 3.131], [-4.174, 4.428, 3.131], [0.0, 4.428, 3.131], [-8.349, 4.428, 3.131], [0.0, 0.0, 5.218], [-8.349, 0.0, 5.218], [-4.174, 0.0, 5.218], [-2.087, 1.476, 5.218], [-10.436, 1.476, 5.218], [-6.262, 1.476, 5.218], [-10.47, 2.988, 7.263], [-6.229, 2.994, 7.27], [-4.114, 4.399, 7.289], [-8.354, 4.419, 7.306], [-0.043, 4.445, 7.335], [-2.072, 2.869, 7.361], [-6.144, 1.352, 9.217], [-10.467, 1.444, 9.292], [-4.031, 5.809, 9.402], [-8.299, 5.911, 9.384], [-0.144, 0.057, 9.423], [-2.149, 1.646, 9.614], [-2.44, 3.157, 11.239], [-10.746, 2.935, 11.314], [-5.916, 2.388, 11.454], [-7.747, 4.385, 11.444], [-0.615, 4.359, 11.508], [-4.117, 4.57, 11.738], [-10.609, 0.024, 12.272], [-6.136, 4.656, 13.203], [-2.054, 1.485, 13.26], [-12.524, 5.793, 13.342], [-8.286, 2.981, 13.414], [-0.046, 3.091, 13.356], [-8.387, 5.885, 13.385], [-4.176, 0.104, 13.458], [-4.271, 2.897, 13.426], [-2.195, 4.468, 13.479], [-10.458, 4.188, 13.586], [-10.461, 1.733, 13.556], [-6.354, 1.364, 13.68], [-0.458, 1.467, 15.46], [-6.728, 3.08, 15.422], [-6.829, 5.808, 15.517], [-0.517, 4.47, 15.495], [-10.907, 0.008, 15.462], [-4.681, 4.479, 15.49], [-8.884, 4.355, 15.566], [-2.615, 3.018, 15.533], [-8.81, 1.545, 15.513], [-4.677, 1.505, 15.538], [-2.607, 0.015, 15.56], [-11.001, 2.955, 15.644], [-9.372, 2.936, 17.62], [-3.063, 4.441, 17.561], [-9.327, 0.03, 17.542], [-3.079, 1.505, 17.584], [-0.986, 2.964, 17.572], [-7.268, 4.426, 17.596], [-0.996, 0.015, 17.586], [-7.226, 1.496, 17.532], [-5.158, 3.019, 17.581], [-11.412, 4.515, 17.603], [-5.159, -0.021, 17.588], [-11.442, 1.414, 17.618], [-11.878, 2.965, 19.618], [-5.648, 4.435, 19.642], [-11.904, 0.01, 19.678], [-5.609, 1.499, 19.606], [-3.535, 2.971, 19.651], [-9.795, 4.454, 19.645], [-3.529, 0.007, 19.638], [-9.812, 1.47, 19.661], [-7.716, 2.917, 19.651], [-1.449, 4.43, 19.667], [-7.685, 0.058, 19.612], [-1.448, 1.5, 19.677], [-1.955, 2.983, 21.747], [-8.155, 4.491, 21.646], [-1.92, -0.008, 21.761], [-8.173, 1.432, 21.682], [-6.083, 2.958, 21.659], [-12.363, 4.437, 21.731], [-6.054, 0.005, 21.706], [-12.369, 1.495, 21.743], [-10.271, 2.976, 21.713], [-3.987, 4.463, 21.708], [-10.283, -0.001, 21.765], [-3.968, 1.455, 21.693]]}}], "notes_on_the_results": {"notes": ["in cell 1 the two interfaces together are rich in the semiconductor's anions, as the search could choose among a face's endings and add atoms; a real contact with fewer to draw on could have another barrier", "at electron barriers under 0.09 eV the Fermi level is inside r²SCAN's own conduction band, whose electrons may hold the barrier up", "in 1 of its 3 cells the two crystals have mixed, so the interface isn't abrupt: the barrier there is that of the mixed layer found, and not of the contact's own crystal and face, and the interface energy includes the heat of that reaction, as far as this thin cell and short search let it go", "the search could add or remove atoms at the chemical potentials given, as if from a reservoir, and the interface energy includes what that gained; had the two crystals been their only source, with pure elements left over, the same cells would give 1.32 J/m², or less if those elements reacted in turn"]}, "run_times": ["structure search with the learned potential PET-MAD, 7 runs (106 to 209 atoms): 430 to 1,358 s each on 16 vCPUs (AMD EPYC, Intel Xeon).", "r²SCAN relaxation in our DFT code, 3 runs (106 to 164 atoms): 81 to 486 s each on 16 vCPUs (AMD EPYC).", "r²SCAN single point in our DFT code (106 atoms): 445 s on 16 vCPUs (AMD EPYC).", "r²SCAN single point in our DFT code, 2 runs (155 to 164 atoms): 162 to 298 s each on 16 vCPUs (AMD EPYC)."]}